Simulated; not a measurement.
{"series": "Core levels after adsorption of oxidants on bare anatase TiO₂(101)", "what_changes": "the oxidant", "about": "These values are gathered from the members' own records, and the series may have further members that aren't given here. A pair of members is compared in the methods that have both. The methods disagree on it if two put it in opposite orders, each by more than any stated margin, and it's otherwise too close to tell if one is within that margin. Signs are counted likewise. A percentage is null where the mean size is within the margin. Agreement between methods doesn't show that they're right.", "quantities": [{"quantity": "O 1s binding energy from the clean face's vacuum level, in eV", "methods_and_checks": ["Plane-wave PAW DFT in VASP 6.6.1, as the difference of total energies with and without a core hole, corrected on a surface for the hole's periodic images. Each functional takes the same structure, which r²SCAN+rVV10 in our DFT code relaxed, mostly from a learned potential's proposal. Each element's binding energies are tied to one measured line, so the functionals' agreement on their size shows little, and it's their changes between members that test them. The runs have a frozen core, and on our test molecules r²SCAN's 2p shifts of Al, Si, P and S were on average 6 to 7% larger than all-electron PySCF's, by up to 0.6 eV, and some metals' were off by as large a share or more. A small shift whose initial- and final-state parts nearly cancel can be off by a larger one. A member with unlike atoms of an element gives the sort that its note names. Unless the quantity names an element, that atom can be of another element from one member to the next, as the one that binds comes first. Outside metals each face has its own zero, its vacuum level, so a change of binding energy between faces includes that of their potentials, and spectra wouldn't show it as it stands. Members can differ in their site and coverage, and their own records have the known errors."], "members": [{"member": "H2O", "note": "1s of O in H2O, bonded to 2 H, and to Ti of the surface", "r²SCAN": 539.38, "HSE06": 539.45, "PBEsol": 539.23}, {"member": "H2O2", "note": "1s of O in H2O2, bonded to H and O, and to Ti of the surface; its own record has a doubt. Its energy was slow to settle, probably as electrons drifted into a level that the hole pulls down, so every functional's value may include some or all of that transfer.", "HSE06": 539.99, "PBEsol": 539.84}, {"member": "N2O", "note": "1s of O in N2O, bonded to N; its own record has a doubt. Its energy was slow to settle, probably as electrons drifted into a level that the hole pulls down, so every functional's value may include some or all of that transfer.", "HSE06": 540.8, "PBEsol": 540.68}]}, {"quantity": "shift of the named atom's line from the free molecule's, in eV", "methods_and_checks": ["Plane-wave PAW DFT in VASP 6.6.1, as the difference of total energies with and without a core hole, corrected on a surface for the hole's periodic images. Each functional takes the same structure, which r²SCAN+rVV10 in our DFT code relaxed, mostly from a learned potential's proposal. Each element's binding energies are tied to one measured line, so the functionals' agreement on their size shows little, and it's their changes between members that test them. The runs have a frozen core, and on our test molecules r²SCAN's 2p shifts of Al, Si, P and S were on average 6 to 7% larger than all-electron PySCF's, by up to 0.6 eV, and some metals' were off by as large a share or more. A small shift whose initial- and final-state parts nearly cancel can be off by a larger one. A member with unlike atoms of an element gives the sort that its note names. Unless the quantity names an element, that atom can be of another element from one member to the next, as the one that binds comes first. Outside metals each face has its own zero, its vacuum level, so a change of binding energy between faces includes that of their potentials, and spectra wouldn't show it as it stands. Members can differ in their site and coverage, and their own records have the known errors."], "members": [{"member": "H2O", "note": "1s of O in H2O, bonded to 2 H, and to Ti of the surface; counted from free H2O's O bonded to 2 H", "r²SCAN": -0.52, "HSE06": -0.45, "PBEsol": -0.67}, {"member": "H2O2", "note": "1s of O in H2O2, bonded to H and O, and to Ti of the surface; counted from free H2O2's O bonded to H and O; its own record has a doubt. Its energy was slow to settle, probably as electrons drifted into a level that the hole pulls down, so every functional's value may include some or all of that transfer.", "HSE06": -0.91, "PBEsol": -1.13}, {"member": "N2O", "note": "1s of N in N2O, bonded to N, and to Ti of the surface; counted from free N2O's N bonded to N; its own record has a doubt. Its energy was slow to settle, probably as electrons drifted into a level that the hole pulls down, so every functional's value may include some or all of that transfer.", "HSE06": -0.99, "PBEsol": -1.21}]}, {"quantity": "shift from the substrate's own line, of a surface atom that the species has changed, in eV", "methods_and_checks": ["Plane-wave PAW DFT in VASP 6.6.1, as the difference of total energies with and without a core hole, corrected on a surface for the hole's periodic images. Each functional takes the same structure, which r²SCAN+rVV10 in our DFT code relaxed, mostly from a learned potential's proposal. Each element's binding energies are tied to one measured line, so the functionals' agreement on their size shows little, and it's their changes between members that test them. The runs have a frozen core, and on our test molecules r²SCAN's 2p shifts of Al, Si, P and S were on average 6 to 7% larger than all-electron PySCF's, by up to 0.6 eV, and some metals' were off by as large a share or more. A small shift whose initial- and final-state parts nearly cancel can be off by a larger one. A member with unlike atoms of an element gives the sort that its note names. Unless the quantity names an element, that atom can be of another element from one member to the next, as the one that binds comes first. Outside metals each face has its own zero, its vacuum level, so a change of binding energy between faces includes that of their potentials, and spectra wouldn't show it as it stands. Members can differ in their site and coverage, and their own records have the known errors."], "members": [{"member": "H2O", "note": "2p3/2 of surface Ti bonded to 5 O, and to O of the species", "r²SCAN": 0.07, "HSE06": 0.05, "PBEsol": 0.07}, {"member": "H2O2", "note": "2p3/2 of surface Ti bonded to 5 O, and to O of the species", "r²SCAN": 0.02, "HSE06": 0.0, "PBEsol": 0.01}, {"member": "O3", "note": "2p3/2 of surface Ti bonded to 5 O, and to O of the species", "r²SCAN": -0.04, "HSE06": -0.06, "PBEsol": -0.04}, {"member": "N2O", "note": "2p3/2 of surface Ti bonded to 5 O, and to N of the species", "r²SCAN": -0.02, "HSE06": -0.07, "PBEsol": -0.01}], "agreement": {"margin": 0.1, "all methods": {"on_each_member's_sign": {"agree": 0, "disagree": 0, "too_close_to_tell": 4}, "on_each_pair's_order": {"disagree": 0, "too_close_to_tell": 5}}, "HSE06 against r²SCAN": {"on_each_member's_sign": {"agree": 0, "disagree": 0, "too_close_to_tell": 4}, "on_each_pair's_order": {"disagree": 0, "too_close_to_tell": 5}, "mean_difference": -0.0275, "mean_absolute_difference_as_percent_of_the_mean_size": null, "mean_absolute_difference_in_changes_between_members_as_percent_of_their_mean_size": null}, "PBEsol against r²SCAN": {"on_each_member's_sign": {"agree": 0, "disagree": 0, "too_close_to_tell": 4}, "on_each_pair's_order": {"disagree": 0, "too_close_to_tell": 5}, "mean_difference": 0.0, "mean_absolute_difference_as_percent_of_the_mean_size": null, "mean_absolute_difference_in_changes_between_members_as_percent_of_their_mean_size": null}}}]}